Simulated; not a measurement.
{"formula": "Ca3MgSe4", "space_group": "P4/mmm", "property": "Bader charges", "method": {"name": "r²SCAN+rVV10, with Bader's analysis of the density", "program": "our DFT code", "known_error": "In our tests on over 100 crystals, our DFT code's and VASP's mean charges of an element differed by 0.01 e in the median, and by about 0.3 e at most, in perchlorates, where our DFT code's match a calculation with all the electrons."}, "notes": ["Sites are numbered by element in the order of the structure's list, and are given only where an element's atoms differ by 0.05 e or more.", "A Bader charge is not an oxidation state: in a salt it's usually smaller, and in an alloy it also counts how the atoms share the space.", "Our own script averages the atoms' charges, and gives any maximum of the density on a bond between two like atoms of a non-metal or metalloid to those atoms.", "The remaining notes are on the crystal's structure and ground state.", "The gap in r²SCAN+rVV10 is typically 20 to 30% too narrow, by our tests."], "values": {"mean_charges_e": {"Ca": 1.49, "Mg": 1.69, "Se": -1.54}, "charges_of_unlike_sites_e": {"Se1": -1.5, "Se2": -1.61, "Se3": -1.53}, "mean_basin_volumes_Å3": {"Ca": 13.4, "Mg": 6.8, "Se": 37.3}}, "structure": {"cell": {"a": 4.118, "c": 11.569}, "sites": [["Ca", "1a", 0, 0, 0], ["Ca", "2h", 0.5, 0.5, 0.2546], ["Mg", "1b", 0, 0, 0.5], ["Se", "1c", 0.5, 0.5, 0], ["Se", "1d", 0.5, 0.5, 0.5], ["Se", "2g", 0, 0, 0.2596]], "relaxed_in": "r²SCAN+rVV10", "starting_structure": "a calculated one, made by putting other elements into a structure from the Materials Project or the Crystallography Open Database and relaxing it with the learned potential PET-OMat"}, "ground_state": {"method": "r²SCAN+rVV10", "program": "our DFT code", "energy_above_hull_meV_per_atom": 34, "magnetic_order": "none"}, "run_times": {"this_property": ["Our DFT code, r²SCAN+rVV10 single point with Bader charges (8 atoms, 196 k-points): 9 s on 4 vCPUs (AMD EPYC)."]}}